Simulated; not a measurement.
{"formula": "CaF2", "space_group": "Fm-3m", "property": "the elastic constants, and the bulk, shear and Young's moduli", "method": {"name": "small strains, starting from the crystal as relaxed in MS2", "program": "VASP 6.6.1", "run_in": "MS2", "as_run": ["VASP strained the relaxed crystal, in MS2."], "in_general": "The cell is strained slightly along each independent direction, its atoms are relaxed, and the elastic constants are read from the stresses, in the ground state's own method and magnetic order. The moduli are Hill's means for a dense polycrystal at 0 K. They say how a perfect crystal gives at first, and nothing of when it yields or breaks. Our DFT code, VASP or ABINIT gives the forces and stresses, and our own scripts fit the constants to them. Outside our DFT code they also relax the atoms, and they correct VASP's stress for its cutoff."}, "notes": ["VASP strained the relaxed crystal, in MS2."], "structure": {"cell": {"a": 5.448}, "sites": [["Ca", "4a", 0, 0, 0], ["F", "8c", 0.25, 0.25, 0.25]], "relaxed_in": "MS2", "starting_structure": "a measured one from the Crystallography Open Database"}, "values": {"bulk_modulus_in_GPa": 86, "shear_modulus_in_GPa": 43, "Young's_modulus_in_GPa": 110}, "notes_on_the_results": {"notes": ["Elastic constants in GPa (atoms relaxed under strains of about 1%): C₁₁ = 166, C₁₂ = 46.5, C₄₄ = 34.3.", "A polycrystal, by Hill's mean: bulk modulus 86.3 GPa, shear modulus 42.9 GPa, Young's modulus 110 GPa, Poisson's ratio 0.29."]}, "run_times": {"this_calculation": ["The learned potential PET-OMat, finite-difference Hessian to precondition DFT's relaxation, 2 runs (3 atoms): 10 s each on 4 vCPUs (Intel Xeon).", "VASP, MS2 relaxation in a fixed cell for the elastic constants, 2 runs (3 atoms, 432 k-points, 2 steps): 65 to 67 s each on 4 vCPUs (AMD EPYC).", "Together these used 10 vCPU-minutes."]}}